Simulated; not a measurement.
{"formula": "HfCo", "space_group": "Pm-3m", "property": "Raman spectrum", "method": {"name": "harmonic modes at Γ, from force constants by displacements in r²SCAN", "program": "The DFT code, with our own scripts for the modes and their symmetries", "known_error": "In our tests on 8 metals, half of 23 measured Raman lines were met within 2.1%, but three were 13 to 15% off."}, "notes": ["Scattering by magnons is left out.", "The k-points can move a metal's low modes far: in our tests a denser mesh raised one by half in one metal, and made a large imaginary one real in another.", "The values leave out spin–orbit coupling.", "The remaining notes are on the crystal's structure and ground state.", "r²SCAN can give a metal moments that are too large, or that the real one lacks, and can choose the wrong order."], "structure": {"cell": {"a": 3.169}, "sites": [["Hf", "1a", 0, 0, 0], ["Co", "1b", 0.5, 0.5, 0.5]], "relaxed_in": "r²SCAN", "starting_structure": "a measured one from the Crystallography Open Database"}, "values": {"lines_allowed_by_symmetry": 0, "strongest_line_cm-1": null, "strongest_line_percent_of_area": null, "strongest_line_efficiency_1e-9_per_cm_per_sr": 0, "total_efficiency_1e-9_per_cm_per_sr": 0, "lines": [], "optical_modes_by_where_symmetry_allows_them": {"infrared": "T1u"}}, "ground_state": {"method": "r²SCAN", "program": "dft", "energy_above_hull_meV_per_atom": 0, "magnetic_order": "ferromagnetic"}, "notes_on_the_results": {"notes": ["There is no first-order Raman line. Weaker scattering by pairs of phonons isn't calculated.", "A separate calculation of its harmonic spectrum, by frozen waves, found no imaginary mode at its own wavevectors."]}, "run_times": {"this_property": ["r²SCAN finite-difference Γ-point phonons with their ground state (2 atoms, 6,912 k-points, spin-polarised): 37 s on 16 vCPUs (AMD EPYC)."]}}